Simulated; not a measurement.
{"formula": "MgRh5Ga4", "space_group": "P4/mmm", "property": "relaxed structure and formation energy", "method": {"name": "r²SCAN", "program": "dft", "known_error": "On alloys and other crystals with few anions or none in our tests, it missed measured formation enthalpies by 0.05 eV per atom and volumes by 1.5% on average. Its competing phases and elements may have used any of our builds. Put on one zero, their energies agreed within 0.13 meV per atom in nine of ten, but about one magnetic run in fifty ended in another state."}, "notes": ["A learned potential took the relaxation's first steps, and DFT finished it. No distortion of lower symmetry was looked for, except any that an order of spins or orbitals brings, so the crystal may be unstable against one.", "The hull is built from a list of measured and predicted phases of these elements, in the same method. Most of those were relaxed by a learned potential and then loosely by DFT, which in a few left the potential's cell as it was.", "In our tests the cohesive energies of 22 transition metals missed by 0.4 eV per atom on average, and a compound carries its elements' errors in proportion.", "The states at the Fermi level are averaged over about 0.1 eV.", "A label such as Rh1 counts that element's sites, in the structure's order.", "The formation energy is relative to hcp Mg, fcc Rh and α-Ga.", "Our list of phases has no other structure of this formula, so none was compared."], "values": {"formation_energy_eV_per_atom": -0.742, "energy_above_hull_meV_per_atom": 34, "cohesive_energy_eV_per_atom": 4.77, "band_gap_eV": 0.0, "states_at_fermi_level_per_eV_per_atom": 0.19, "unenhanced_sommerfeld_coefficient_mJ_per_K2_per_mol_of_atoms": 0.44, "density_g_per_cm3": 9.88, "volume_Å3_per_atom": 13.74, "magnetic_order": "none", "dimensions_of_bonding": 3, "is_polar": false, "nearest_neighbours_Å": {"Rh–Ga": 2.53, "Mg–Rh": 2.7}, "neighbours": {"Mg": "8 Rh at 2.70 Å, 4 Mg at 3.02 Å and 2 Ga at 3.02 Å", "Rh1": "8 Ga at 2.61 Å and 6 Rh (2 at 2.96 and 4 at 3.02 Å)", "Rh2": "4 Ga at 2.53 Å, 4 Mg at 2.70 Å and 5 Rh (1 at 2.94 and 4 at 3.02 Å)", "Rh3": "8 Ga (4 at 2.58 and 4 at 2.65 Å) and 6 Rh (1 at 2.94, 1 at 2.96 and 4 at 3.02 Å)", "Ga1": "8 Rh (4 at 2.53 and 4 at 2.65 Å), 5 Ga (4 at 3.02 and 1 at 3.03 Å) and 1 Mg at 3.02 Å", "Ga2": "8 Rh (4 at 2.58 and 4 at 2.61 Å) and 6 Ga (5 at 3.02 and 1 at 3.03 Å)"}, "lowest_mixture_of_other_formulas": [{"formula": "MgRh6Ga5", "space_group": "Immm", "share_of_atoms": 0.6, "formation_energy_eV_per_atom": -0.773, "structure_is_from": "Alexandria"}, {"formula": "MgRh4Ga3", "space_group": "R-3m", "share_of_atoms": 0.4, "formation_energy_eV_per_atom": -0.78, "structure_is_by_analogy": true}], "energy_above_that_mixture_meV_per_atom": 34}, "structure": {"cell": {"a": 3.015, "c": 15.108}, "sites": [["Mg", "1a", 0, 0, 0], ["Rh", "1d", 0.5, 0.5, 0.5], ["Rh", "2h", 0.5, 0.5, 0.1095], ["Rh", "2h", 0.5, 0.5, 0.3039], ["Ga", "2g", 0, 0, 0.1996], ["Ga", "2g", 0, 0, 0.4002]], "relaxed_in": "r²SCAN", "before_relaxation": {"source": "a calculated one from the Open Quantum Materials Database", "space_group": "P4/mmm", "cell": {"a": 3.047, "c": 15.28}, "sites": [["Mg", "1a", 0, 0, 0], ["Rh", "1d", 0.5, 0.5, 0.5], ["Rh", "2h", 0.5, 0.5, 0.1088], ["Rh", "2h", 0.5, 0.5, 0.3034], ["Ga", "2g", 0, 0, 0.1993], ["Ga", "2g", 0, 0, 0.4]]}}, "notes_on_the_results": {"notes": ["The relaxed crystal is itself among the listed phases, one from OQMD.", "No lower state came from starting with parallel spins."]}, "run_times": {"relaxation_and_ground_state": ["The learned potential PET-MAD, first guess at the structure, which DFT may not use (10 atoms): 12 s on 4 vCPUs (AMD EPYC).", "r²SCAN single point, 5 runs (10 atoms): from 9 s (256 k-points, light settings) to 20 s (676 k-points) on 4 vCPUs (AMD EPYC), summing to 71 s.", "r²SCAN relaxation (10 atoms, 288 k-points, 7 steps): 26 s on 4 vCPUs (AMD EPYC).", "r²SCAN single point with band energies (10 atoms, 324 k-points, bands at 169 k-points): 9 s on 16 vCPUs (AMD EPYC).", "Together these used 9.7 vCPU-minutes."]}}